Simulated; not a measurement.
{"formula": "Ni2SnGe", "space_group": "Pbcm", "property": "orbital make-up of the electronic states", "method": {"name": "r²SCAN, with Löwdin's projections of the states", "program": "our DFT code", "known_error": "In our tests on 61 crystals, our DFT code and VASP agreed within 0.05 eV on a centre and 1 point on a share nine times in ten, but another choice of orbitals often changes a share by 10 to 60% of itself, and typically moves a centre by 0.1 eV, or by 0.3 for an early metal's d and 0.7 for a metal's p."}, "notes": ["Our DFT code projects the states on free atoms' orbitals, made orthogonal by Löwdin's method, and our own script averages over energy, so counts and shares are approximate.", "A shell's centre is the mean energy of the middle 80% of its filled states, over all its element's atoms, and its marks are the means around their 10% and 90% points. Its count includes its share of the bonds, so a formally empty shell has one too.", "Energies are from the Fermi level, and states are counted down to −12 eV, or −17 for Sn 5s, Sn 5p, Ge 4s and Ge 4p. A shell may have gaps between its marks, so its centre is a mean and needn't be a level. Weight in a distant band can pull a mark far out, and the centre too.", "Densities of states are of both spins, and are converged to about 5%, except beside narrow peaks and in dips. Those at the Fermi level are averaged over about 0.1 eV, so beside a steep edge they take in its tail.", "The rest of the states lies in shells that aren't named, such as most elements' outer s, or in no orbital, as between the atoms. Most metals' empty p shells aren't projected on, so their neighbours' counts and shares take in part of that weight.", "These states are calculated without spin–orbit coupling, which would split Sn 5p."], "values": {"filled_shells": {"Ni 3d": {"electrons_per_atom": 8.9, "centre_eV": -2.28, "lower_mark_eV": -3.8, "upper_mark_eV": -1.2}, "Sn 5s": {"electrons_per_atom": 1.5, "centre_eV": -7.55, "lower_mark_eV": -10.4, "upper_mark_eV": -3.0}, "Sn 5p": {"electrons_per_atom": 2.7, "centre_eV": -3.69, "lower_mark_eV": -8.3, "upper_mark_eV": -0.9}, "Ge 4s": {"electrons_per_atom": 1.5, "centre_eV": -9.01, "lower_mark_eV": -11.2, "upper_mark_eV": -4.0}, "Ge 4p": {"electrons_per_atom": 2.9, "centre_eV": -3.81, "lower_mark_eV": -7.4, "upper_mark_eV": -1.0}}, "states_at_the_fermi_level_per_eV_per_atom": 0.49, "mean_states_per_eV_per_atom_in_ranges_from_the_fermi_level": {"−1.5 to 0 eV": 0.74, "−0.3 to 0 eV": 0.47, "0 to 0.3 eV": 0.51, "0 to 1.5 eV": 0.37}, "shares_at_the_fermi_level_percent": {"Ni 3d": 54, "Ge 4p": 19, "Sn 5p": 16, "Sn 5s": 4, "Ge 4s": 2, "the rest": 5}, "states_at_the_fermi_level_per_eV_per_atom_of_its_element": {"Ni 3d": 0.53, "Sn 5s": 0.074, "Sn 5p": 0.31, "Ge 4s": 0.043, "Ge 4p": 0.37}}, "structure": {"cell": {"a": 7.145, "b": 6.77, "c": 5.025}, "sites": [["Ni", "4c", 0.0915, 0.25, 0], ["Ni", "4c", 0.6591, 0.25, 0], ["Sn", "4d", 0.3754, 0.086, 0.25], ["Ge", "4d", 0.1253, 0.5534, 0.25]], "relaxed_in": "r²SCAN", "starting_structure": "a calculated one from the Alexandria database"}, "ground_state": {"method": "r²SCAN", "program": "our DFT code", "energy_above_hull_meV_per_atom": 16, "magnetic_order": "none"}, "notes_on_the_results": {"notes": ["Within 1.5 eV of the Fermi level the density of states, per eV and atom and averaged over about 0.1 eV, is highest (1.96) at the lower end of that range. Within 1.5 eV of the Fermi level it is lowest (0.29) at +1.05 eV.", "The remaining notes are on the crystal's structure and ground state.", "The crystal's relaxation began in space group P2_1/c with 16 atoms in the primitive cell, and ended within 0.03 Å of the higher symmetry of space group Pbcm."]}, "run_times": {"this_property": ["Our DFT code, r²SCAN single point with density of states (16 atoms, 210 k-points, 1,170-point k-mesh for the density of states): 62 s on 16 vCPUs (AMD EPYC)."]}}